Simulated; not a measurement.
{"formula": "Mg2NiCuGa4", "space_group": "Amm2", "property": "optical response and colour of a metal", "method": {"name": "r²SCAN", "program": "dft", "known_error": "In our tests on 21 metals, its reflectance near 633 nm missed the measured one by 4 percentage points in the median, but by 19 to 28 in copper, TiN and AuAl₂, and in an earlier test by 38 in VN."}, "notes": ["The spectrum is that of independent particles, without local fields or spin–orbit coupling. The free electrons' damping isn't calculated, but taken as 0.1 eV. The transitions between bands are smeared by 0.1 eV, and their lifetimes, which would smooth peaks and dips, are left out.", "A reflectance is a flat surface's at normal incidence, and the colour is that of its mirror reflection in daylight. They and ε are means over polarisations. The film is free-standing and has that mean ε, and the sunlight is AM1.5G. The sphere is far smaller than the wavelength, and a value for a range is a mean over photon energy. The dip is the lowest clear local minimum from 390 to 750 nm, and its place is only rough.", "The lowest plasmon is taken as the first energy at which ε₁ rises through zero with an ε₂ under 2, or under 5 if that zero is sharp. The strongest peak of energy loss can lie far higher. Over 8 eV ε₁ often grazes zero, so the plasmon can be many eV wide, and another zero could have counted. Its energy hasn't been tested against measurement."], "structure": {"cell": {"a": 6.828, "b": 3.955, "c": 9.201}, "sites": [["Mg", "2a", 0, 0, 0], ["Mg", "2b", 0.5, 0, 0.1385], ["Ni", "2a", 0, 0, 0.2847], ["Cu", "2b", 0.5, 0, 0.8524], ["Ga", "4c", 0.1921, 0, 0.7091], ["Ga", "4c", 0.2993, 0, 0.4276]], "relaxed_in": "r²SCAN", "starting_structure": "a calculated one from the Open Quantum Materials Database"}, "values": {"unscreened_plasma_energy_of_free_electrons_eV": 5.79, "least_unscreened_plasma_energy_over_polarisations_eV": 5.12, "polarisation_of_plasmon_and_onset": "along b", "lowest_plasmon_eV": 14.48, "interband_onset_eV": null, "reflectance_percent": {"450 nm": 60, "550 nm": 60, "633 nm": 58, "650 nm": 58}, "permittivity_at_633_nm": {"ε1": -2.1, "ε2": 25}, "dip_in_reflectance": {"wavelength_nm": 600, "reflectance_percent": 57}, "interband_ε2": {"0.5 eV": 86, "0.75 eV": 49, "1 eV": 33, "1.25 eV": 30, "1.5 eV": 25, "2 eV": 24, "3 eV": 21, "5 eV": 6.2}, "plasmonic_quality_−ε1/ε2_at_633_nm": 0.08, "colour_CIELAB": {"L*": 81, "a*": -1, "b*": -2, "C*": 2}, "sunlight_absorbed_by_an_opaque_piece_percent": 34, "daylight_through_a_10_nm_film_percent": 16, "width_of_hyperbolic_range_eV": 0.0, "absorption_of_a_small_sphere_in_water_um2_per_um3": {"400 to 700 nm": 11, "700 to 1350 nm": 4.8}, "mean_interband_ε2_from_800_to_2500_nm": 40}, "ground_state": {"method": "r²SCAN", "program": "dft", "energy_above_hull_meV_per_atom": 2, "magnetic_order": "none"}, "notes_on_the_results": {"notes": ["The free electrons' plasma energy is 5.79 eV (5.1 along a, 6.9 along b and 5.2 along c). The plasmon is given for light polarised along b, where the crystal conducts best. That polarisation's ε₁ first rises through zero at 1.80 eV, but with an ε₂ of 15 that is too damped to count as a plasmon. The lowest zero that is sharp, or has little loss, is the plasmon at 14.48 eV.", "For light polarised along b, the ε₂ of the transitions between bands is already over 1 at 0.3 eV, the lowest energy that is looked at, so no onset is given. A clear window, in which it stays under 1 just above the plasmon, is looked for only where the plasmon lies under 5 eV.", "At 633 nm, by axis, ε is −4.2 + 23i along a, −0.08 + 17i along b and −1.9 + 36i along c. Depending on the polarisation, it reflects 60% along a, 51% along b and 64% along c, a contrast of 13 points.", "The absorption of a small sphere of it in water has no strong, clear peak between 0.5 and 5 eV, but rises to 68 μm² per μm³ by 5 eV. The sphere's plasmon needs ε₁ near −3.5 and a small ε₂.", "From 1.97 eV to 3.00 eV, ε₁ is negative for one polarisation and positive for another, and that is the widest of several such stretches. But to count as hyperbolic it has to be larger in size than ε₂ in both, and no such range is 0.05 eV wide. Within that stretch it comes nearest at 2.18 eV, where ε is −4.4 + 27i along a, 2.8 + 18i along b and −3.4 + 35i along c."]}, "run_times": {"this_property": ["r²SCAN single point with independent-particle optics (8 atoms, 540 k-points, 270-point k-mesh for the optics, 99 bands, k·p interpolation between the k-points): 1.9 min on 4 vCPUs (AMD EPYC)."]}}